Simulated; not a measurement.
{"formula": "Pd2NiGa", "space_group": "Fm-3m", "property": "Bader charges", "method": {"name": "r²SCAN, with Bader's analysis of the density", "program": "our DFT code", "known_error": "In our tests on over 100 crystals, our DFT code's and VASP's mean charges of an element differed by 0.01 e in the median, and by about 0.3 e at most, in perchlorates, where our DFT code's match a calculation with all the electrons."}, "notes": ["A Bader charge is not an oxidation state: in a salt it's usually smaller, and in an alloy it also counts how the atoms share the space.", "Our own script averages the atoms' charges, and gives any maximum of the density on a bond between two like atoms of a non-metal or metalloid to those atoms.", "Electrons between the atoms, as in an electride, count as an atom's unless the density has a maximum there."], "caution": "The crystal's structure or ground state is in some doubt; see the notes after the results.", "values": {"mean_charges_e": {"Pd": -0.42, "Ni": 0.19, "Ga": 0.65}, "mean_basin_volumes_Å3": {"Pd": 15.8, "Ni": 11.0, "Ga": 11.3}}, "structure": {"cell": {"a": 5.993}, "sites": [["Pd", "8c", 0.25, 0.25, 0.25], ["Ni", "4a", 0, 0, 0], ["Ga", "4b", 0.5, 0.5, 0.5]], "relaxed_in": "r²SCAN", "starting_structure": "a calculated one from the Alexandria database"}, "ground_state": {"method": "r²SCAN", "program": "our DFT code", "energy_above_hull_meV_per_atom": 105, "magnetic_order": "antiferromagnetic", "kind_of_order_is_decided_in_this_method": false}, "notes_on_the_results": {"notes": ["The remaining notes are on the crystal's structure and ground state.", "The magnetic order is undecided, since the lowest states are too close to rank with confidence. DFT often gives a metal weak moments that the real one lacks, so this one's may not be real."]}, "run_times": {"this_property": ["Our DFT code, r²SCAN single point with Bader charges (8 atoms, 2,048 k-points, spin-polarised): 58 s on 16 vCPUs (Intel Xeon)."]}}